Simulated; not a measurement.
{"formula": "AgBi2InS5", "space_group": "Cmc2_1", "property": "point defect", "of": {"defect": "Ni on In's site"}, "method": {"name": "DD-RSH-CAM supercell at one k-point, with the atoms held where r²SCAN left them after a search in PBEsol, and corrected for its size", "program": "VASP 6.6.1, with our DFT code for the band gap and the permittivities, and pydefect 0.10.1 for the correction", "known_error": "Only four levels of V to Ni in semiconductors were checked, which were 0.5 eV from measured ones on average and up to 1.2."}, "notes": ["Charges from +1 to −3 were calculated, in a supercell of 54 atoms whose images lie 10.6 Å apart. There, at one mean-value k-point, away from Γ, VASP relaxed 28 defect structures with PBEsol, and then, with r²SCAN, the best at each charge that the defect held. A relaxation stops, often at its first step in the second functional, once it is predicted to gain under 4 meV more in the first or 8 meV in the second, and that gain is counted. One that runs out of steps may have up to 50 meV left. The size correction (after Kumagai and Oba) uses a static permittivity of 16 to 84 by axis.", "Where Ni has a partly filled d or f shell, its levels are less sure, since its structures and spins come from semilocal functionals, and a hybrid too can misplace such a shell.", "Only the nearest neighbours are listed, so longer bonds may be left out.", "The remaining notes are on the crystal's structure and ground state.", "r²SCAN puts Cu's and Ag's filled d levels too high, so such a compound's gap is typically 0.6 to 1.1 eV too narrow, and can close.", "With spin–orbit coupling a gap in r²SCAN is usually too narrow, so it needn't be nearer the real one than the gap without."], "caution": "Some of these results are doubtful; see the notes after them.", "values": {"host_band_gap_eV": 2.04, "stable_charges": [0, -1], "further_charges_may_be_stable": true, "transition_levels": [{"charges": "0/-1", "above_valence_band_eV": null, "below_conduction_band_eV": null}]}, "structure": {"cell": {"a": 3.923, "b": 17.691, "c": 12.714}, "sites": [["Ag", "4a", 0, 0.0124, 0], ["Bi", "4a", 0, 0.347, 0.2778], ["Bi", "4a", 0, 0.4047, 0.7338], ["In", "4a", 0, 0.2937, 0.9828], ["S", "4a", 0, 0.0033, 0.6972], ["S", "4a", 0, 0.1453, 0.924], ["S", "4a", 0, 0.2064, 0.329], ["S", "4a", 0, 0.2192, 0.6136], ["S", "4a", 0, 0.4347, 0.9328]], "relaxed_in": "r²SCAN", "starting_structure": "a calculated one from the Alexandria database"}, "ground_state": {"method": "r²SCAN", "program": "our DFT code", "energy_above_hull_meV_per_atom": 46, "magnetic_order": "none"}, "notes_on_the_results": {"notes": ["VASP then ran DD-RSH-CAM on five of the defect's structures and on the perfect cell, with the atoms held. Those are the states that were stable in r²SCAN or might become so, with any other spin that lay lowest in PBEsol but that neither of the two could hold, and the hybrid hasn't tested any other charge. The valence-band top is the perfect cell's highest level, moved by r²SCAN's step from its k-point to the true top, and the gap of 2.0 eV is DD-RSH-CAM's by our DFT code. These values leave out spin–orbit coupling, which narrows the ground state's gap by 0.33 eV. DD-RSH-CAM's share of exact exchange falls from 100% at short range to 11% at long range, which is the inverse of the crystal's electronic permittivity, and is half way between at 0.4 Å.", "As the Fermi level rises through the gap, the defect's charge goes from 0 to −1. (0/−1) isn't settled: at a charge of 0, a further hole may well be held like the one before it, but this method can't show by how much. It isn't known whether the defect can turn positive.", "Counting from the valence-band top, the study from r²SCAN's energies, in HSE06's gap of 1.9 eV, has (+1/0) at 0.09 eV; (0/−1) at 0.31 eV; (−1/−2) at 1.50 eV; (−2/−3) at 1.74 eV. That puts (+1/0) 1.77 eV, (0/−1) 1.55 eV, (−1/−2) 0.36 eV and (−2/−3) 0.13 eV below HSE06's conduction-band bottom.", "At a charge of −1, with two unpaired electrons and 93% of the atoms' spin on one Ni, it has 5 S at 2.41 to 2.54 Å, where In had 6 S at 2.57 to 2.77 Å (of which 1 S is now 3.04 Å away), and lies 0.4 Å off the site.", "At a charge of 0, DD-RSH-CAM leaves a force of 1.8 eV/Å, net of any in the perfect cell, on an atom of a localised state that misses being stable by 0.41 eV, so that state might gain up to some tenths of an eV by relaxing.", "These further numbers aren't settled. By DD-RSH-CAM's own states, at +1, 0, −1, −2 and −3, (0/−1) lies 0.39 eV inside the valence band."]}, "run_times": {"this_property": ["Our DFT code, r²SCAN DFPT permittivity and Born charges with their ground state (18 atoms, 81 k-points, further k-points of its own for the field's response): 50 s on 16 vCPUs (AMD EPYC).", "Our DFT code, RPA@r²SCAN dielectric matrix at one q-point with its ground state (18 atoms, 3 k-points, 1,841 empty bands, 150 eV screening cutoff): 3.1 min on 16 vCPUs (Intel Xeon).", "Our DFT code, DD-RSH-CAM single point (18 atoms, 60 k-points): 3.8 min on 32 vCPUs (Intel Xeon).", "Our DFT code, DD-RSH-CAM's screened stand-in single point with band energies (18 atoms, 60 k-points, bands at 3 k-points): 4.3 min on 32 vCPUs (Intel Xeon).", "Our DFT code, r²SCAN single point (18 atoms, 24 k-points): 15 s on 4 vCPUs (AMD EPYC).", "Our DFT code, HSE06 single point with band energies (18 atoms, 60 k-points, bands at 3 k-points): 4.1 min on 32 vCPUs (Intel Xeon).", "Our DFT code, r²SCAN single point with band energies (18 atoms, 81 k-points, bands at 4 k-points): 27 s on 4 vCPUs (AMD EPYC).", "Our DFT code, r²SCAN DFPT Γ-point phonons, permittivity and Born charges with their ground state (18 atoms, 81 k-points, further k-points of its own for the field's response): 2.9 min on 16 vCPUs (AMD EPYC).", "Our DFT code, r²SCAN DFPT Γ-point phonons with their ground state (18 atoms, 240 k-points): 4.5 min on 16 vCPUs (AMD EPYC).", "pydefect, finite-size charge corrections, 33 runs: 2 to 3 s each on 4 vCPUs (AMD EPYC), summing to 78 s.", "Its runs, timed or not, include those on the perfect crystal, and the semilocal search for the defect's structures."]}}